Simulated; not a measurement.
{"formula": "Y7Pd2Te2", "space_group": "Imm2", "property": "Bader charges", "method": {"name": "r²SCAN, with Bader's analysis of the density", "program": "our DFT code", "known_error": "In our tests on over 100 crystals, our DFT code's and VASP's mean charges of an element differed by 0.01 e in the median, and by about 0.3 e at most, in perchlorates, where our DFT code's match a calculation with all the electrons."}, "notes": ["Sites are numbered by element in the order of the structure's list, and are given only where an element's atoms differ by 0.05 e or more.", "A Bader charge is not an oxidation state: in a salt it's usually smaller, and in an alloy it also counts how the atoms share the space.", "Our own script averages the atoms' charges, and gives any maximum of the density on a bond between two like atoms of a non-metal or metalloid to those atoms.", "Electrons between the atoms, as in an electride, count as an atom's unless the density has a maximum there.", "The values leave out spin–orbit coupling."], "caution": "The crystal's structure or ground state is in some doubt; see the notes after the results.", "values": {"mean_charges_e": {"Y": 1.3, "Pd": -2.83, "Te": -1.7}, "charges_of_unlike_sites_e": {"Y1": 1.07, "Y2": 1.44, "Y3": 1.27, "Y4": 1.3, "Te1": -1.67, "Te2": -1.74}, "mean_basin_volumes_Å3": {"Y": 20.7, "Pd": 39.2, "Te": 40.5}}, "structure": {"cell": {"a": 3.961, "b": 15.733, "c": 9.77}, "sites": [["Y", "2a", 0, 0, 0], ["Y", "4d", 0, 0.1267, 0.4147], ["Y", "4d", 0, 0.3148, 0.6203], ["Y", "4d", 0, 0.3573, 0.2663], ["Pd", "4d", 0, 0.2391, 0.9267], ["Te", "2a", 0, 0, 0.663], ["Te", "2b", 0, 0.5, 0.7589]], "relaxed_in": "r²SCAN", "starting_structure": "a calculated one, made by putting other elements into a structure from the Materials Project or the Crystallography Open Database and relaxing it with the learned potential PET-OMat"}, "ground_state": {"method": "r²SCAN", "program": "our DFT code", "energy_above_hull_meV_per_atom": 0, "magnetic_order": "ferromagnetic", "kind_of_order_is_decided_in_this_method": false}, "notes_on_the_results": {"notes": ["The remaining notes are on the crystal's structure and ground state.", "The magnetic order is undecided, since the lowest states are too close to rank with confidence. DFT often gives a metal weak moments that the real one lacks, so this one's may not be real."]}, "run_times": {"this_property": ["Our DFT code, r²SCAN single point with Bader charges (11 atoms, 320 k-points, spin-polarised): 93 s on 16 vCPUs (AMD EPYC)."]}}